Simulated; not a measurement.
{"title": "NH₃(g) → NH₂* + H*, at two top atoms that face each other across a trough (bare In and bare N) on InN(10-10)", "sort": "dissociative adsorption", "process": "epitaxy on InN from the vapour, or its doping, pretreatment or contamination", "equation": "NH₃(g) → NH₂* + H*", "surface": "InN(10-10): the unreconstructed m-plane. It is clean. The site is two top atoms that face each other across a trough (In and N), which are bare. In the equation, * marks a group on the surface.", "molecules": ["ammonia"], "series": [{"series": "dissociative adsorption, as the crystal changes (reaction: NH₃(g) → NH₂* + H*; face: (10-10); cover of the other sites: none; site: two top atoms that face each other across a trough)", "what_changes": "the crystal", "here": "InN, at two top atoms that face each other across a trough (bare In and bare N)"}, {"series": "dissociative adsorption, as the site changes (reaction: NH₃(g) → NH₂* + H*; crystal: InN; face: (10-10); cover of the other sites: none)", "what_changes": "the site", "here": "at two top atoms that face each other across a trough (bare In and bare N)"}, {"series": "dissociative adsorption, as the reaction changes (crystal: InN; face: (10-10); cover of the other sites: none; at two top atoms that face each other across a trough (bare In and bare N))", "what_changes": "the reaction", "here": "NH₃(g) → NH₂* + H*"}], "method": {"slab": "The slab has 6 atomic layers, and was built at the bulk's r²SCAN+rVV10 lattice constants. Its lowest two layers are held, as is the underside's ending of H. The top's reconstruction and cover were chosen, and weren't tested against others. For this record DFT relaxed all but the 48 held atoms of the slab's 112 (In₄₈N₄₈H₁₆), in a periodic cell of 14.15 by 11.41 Å at 90° (1.61 nm²) that is 25 Å high.", "dft": "Plane-wave PAW DFT in our DFT code, with a cutoff of 510 eV (around which the plane waves fade out), a 2×2 mesh of k-points shifted from Γ by 0.5 and 0.5 of a step, Gaussian smearing of 0.02 eV and a dipole correction. Each gas is one molecule in a box, at the same cutoff. Structures were converged on r²SCAN+rVV10's own forces, to 0.03 eV/Å unless a doubt says otherwise, by our optimiser, in which a learned potential only chooses the next point. Each energy is then a single point with a search for lower electronic states, magnetic ones included. The values in HSE06-D3(BJ), rev-vdW-DF2 and RPBE are such single points on r²SCAN+rVV10's structures, and not those methods' own minima or saddles. RPBE has no dispersion term, so can put a state that dispersion binds, as it does a large adsorbed molecule, far too high.", "search": "Paths were searched with the potential PET-MAD (PET-MAD-S 1.6, learned from r²SCAN without spin), with D3(BJ) added. From 2 choices of reacting atoms it relaxed 95 poses with the bonds half made, tried to climb from 2 of them to saddles, and drove the bonds from 10 other starts, and found 7 paths, repeats included. The choices were of these sorts: NH₂ goes to the In atom and H to the N atom; NH₂ goes to the N atom and H to the In atom. One of the lowest paths was then tried in DFT. Each saddle has a negative curvature in DFT, and was followed down on both sides. A lower path, or another reaction altogether, may exist. Any barrier between the gas and the path's start wasn't searched for in DFT.", "zero_point_terms": "They are harmonic, from the vibrations of 12 atoms at and around the reacting bonds, with all the others held. Each is for r²SCAN+rVV10's own states, and needn't suit a method whose value is between others.", "warnings": "The optimiser's points go through the program's interface for dynamics, which can warn of a trajectory's energy whenever the search jumps to an unrelated structure. A real change of electronic state at a given structure shows against its single point, and is then listed as a doubt."}, "known_errors": ["This sort of step missed our check against measurements. Against 3 measured activation energies of hydrides' and HCl's sticking on Si(001) and Ge(001), with zero-point terms added and the lowest of our mechanisms for each, r²SCAN+rVV10 was off by 0.33 eV on average (98% of their mean size), and too low in each. On the same structures the error was 0.26 eV (77%) in HSE06-D3(BJ), 0.21 eV (62%) in rev-vdW-DF2, 0.19 eV (57%) in RPBE. An apparent activation energy of sticking is only a rough measure of the saddle's energy from the gas.", "In 94 random steps of this kind, a second search with two to four times the tries found a path more than 0.1 eV lower, or one with no barrier, in 6, where barriers averaged 1.0 eV. Six slower ones hadn't ended, and neither search can find a mechanism that wasn't among its routes.", "On our structures, mostly of non-metals, VASP's single points repeated 133 of r²SCAN+rVV10's barriers to 0.008 eV on average (1% of their mean size), and 159 reaction energies to 0.012 eV (1%). A finer k-mesh moved such values by under 0.01 eV on average (under 1%), and by 0.17 eV at most.", "Energies are electronic ones, extrapolated to no smearing, with no zero-point, thermal or entropy terms and no spin–orbit coupling. They hold for this slab and coverage, and the slab's size wasn't varied for this case."], "reacting_bonds": {"site_and_mechanism": "NH₂ goes to the In atom and H to the N atom", "bonds_to_form": ["N113–In2", "H114–N14"], "bonds_to_break": ["N113–H114"]}, "outcome": "One saddle was found on the path.", "values": [{"quantity": "barrier", "definition": "The energy of the saddle less that of the path's start.", "eV": {"r²SCAN+rVV10": 0.13, "HSE06-D3(BJ)": 0.14, "rev-vdW-DF2": 0.13, "RPBE": 0.14}, "agreement": "The slab's 3 methods with dispersion span 0.01 eV, or 8% of r²SCAN+rVV10's value.", "zero_point_term_to_add_eV": {"r²SCAN+rVV10": -0.14}}, {"quantity": "saddle's energy from the gas", "definition": "The energy of the saddle less that of the reactants apart. It's negative where the saddle lies below the gas's level.", "eV": {"r²SCAN+rVV10": -1.35, "HSE06-D3(BJ)": -1.31, "rev-vdW-DF2": -1.2, "RPBE": -0.75}, "agreement": "The slab's 3 methods with dispersion agree on the sign, and span 0.15 eV, or 11% of r²SCAN+rVV10's value. RPBE, without dispersion, has the same sign as r²SCAN+rVV10.", "zero_point_term_to_add_eV": {"r²SCAN+rVV10": -0.04}}, {"quantity": "reverse barrier", "definition": "The energy of the saddle less that of the path's end.", "eV": {"r²SCAN+rVV10": 0.32, "HSE06-D3(BJ)": 0.38, "rev-vdW-DF2": 0.29, "RPBE": 0.36}, "agreement": "The slab's 3 methods with dispersion span 0.09 eV, or 28% of r²SCAN+rVV10's value.", "zero_point_term_to_add_eV": {"r²SCAN+rVV10": -0.08}}, {"quantity": "adsorption energy", "definition": "The energy of the path's start less that of the reactants apart. It's negative where the gas binds, before it reacts. Only places near the reacting sites were searched.", "eV": {"r²SCAN+rVV10": -1.47, "HSE06-D3(BJ)": -1.46, "rev-vdW-DF2": -1.33, "RPBE": -0.9}, "agreement": "The slab's 3 methods with dispersion agree on the sign, and span 0.14 eV, or 10% of r²SCAN+rVV10's value. RPBE, without dispersion, has the same sign as r²SCAN+rVV10.", "zero_point_term_to_add_eV": {"r²SCAN+rVV10": 0.1}}, {"quantity": "reaction energy", "definition": "The energy of the path's end less that of the reactants apart. It's negative where the step releases energy. The product is the minimum in which this path ends, and may not be the lowest.", "eV": {"r²SCAN+rVV10": -1.67, "HSE06-D3(BJ)": -1.69, "rev-vdW-DF2": -1.49, "RPBE": -1.11}, "agreement": "The slab's 3 methods with dispersion agree on the sign, and span 0.20 eV, or 12% of r²SCAN+rVV10's value. RPBE, without dispersion, has the same sign as r²SCAN+rVV10.", "zero_point_term_to_add_eV": {"r²SCAN+rVV10": 0.05}}], "rate_constants": {"about": "log₁₀ of rates in s⁻¹ over one saddle at one site, by harmonic transition-state theory. Each takes its method's energies, and r²SCAN+rVV10's quantum vibrations of the atoms that the zero-point terms cover, with those under 50 cm⁻¹ raised to that. The spread is that of the methods with dispersion. It isn't the whole error, since tunnelling, other paths, anharmonic motion and the other atoms' entropy are left out. None is given where a barrier is too low for the theory, or from a molecule that the method binds by under 3kT. They haven't been checked against measurements, and aren't rates of growth or etching.", "tables": [{"of": "Backwards from the path's end over the saddle.", "rates": [{"celsius": 400, "log10_per_second": {"r²SCAN+rVV10": 10.4, "HSE06-D3(BJ)": 10.0, "rev-vdW-DF2": 10.7, "RPBE": 10.2}, "spread_in_decades": 0.7}, {"celsius": 550, "log10_per_second": {"r²SCAN+rVV10": 10.8, "HSE06-D3(BJ)": 10.4, "rev-vdW-DF2": 11.0, "RPBE": 10.6}, "spread_in_decades": 0.6}, {"celsius": 700, "log10_per_second": {"r²SCAN+rVV10": 11.0, "HSE06-D3(BJ)": 10.7, "rev-vdW-DF2": 11.2, "RPBE": 10.8}, "spread_in_decades": 0.5}]}]}, "states": {"about": "All of these are r²SCAN+rVV10's, unless a key names another method. An atom's number is its place in the cell, and a bonded neighbour is any atom within about 1.3 times the sum of the covalent radii, which at a saddle can be a mere contact. Energies count from the surface before the step, with any arriving gas far away. An imaginary wavenumber is from DFT's curvature along a direction that the optimiser's model gave, so its size is a lower limit. Stiff vibrations are the harmonic ones above 1300 cm⁻¹, of the atoms around the reacting bonds alone. A slab's gap and edges are those of the whole thin slab at its k-points, surface states and underside included, so they aren't the material's own. Those points omit Γ, so they can overstate even the slab's gap, and serve only to compare states. Where a molecule has no bound empty level, its LUMO is a state of its box. The dipole is the whole cell's, and is positive where its positive end is on top.", "in_order": [{"state": "the surface before the step", "is": "a minimum", "bonded_neighbours_Å": {"In2": "N6 2.04, N23 2.12, N22 2.12", "N14": "In10 2.04, In18 2.11, In19 2.11"}, "bader_charges_e": {"In2": 1.42, "N14": -1.45}, "gap_eV": {"r²SCAN+rVV10": 1.18, "HSE06-D3(BJ)": 1.8}, "band_edges_from_the_vacuum_eV": {"r²SCAN+rVV10": {"highest_filled": -5.43, "lowest_empty": -4.24}, "HSE06-D3(BJ)": {"highest_filled": -5.75, "lowest_empty": -3.95}}, "dipole_e_Å": 0.51}, {"state": "the arriving gas", "is": "a molecule of NH₃", "lengths_Å": {"N113–H114": 1.01}, "stiff_vibrations_per_cm": [1670, 1671, 3473, 3592, 3595], "bonded_neighbours_Å": {"N113": "H114 1.01, H115 1.01, H116 1.01", "H114": "N113 1.01"}, "bader_charges_e": {"N113": -1.05, "H114": 0.35}, "homo_lumo_gap_eV": {"r²SCAN+rVV10": 6.23, "HSE06-D3(BJ)": 6.76}}, {"state": "the path's start", "is": "a minimum", "energy_eV": -1.47, "lengths_Å": {"N113–In2": 2.28, "H114–N14": 1.81, "N113–H114": 1.06}, "stiff_vibrations_per_cm": [1621, 1668, 2709, 3490, 3567], "bonded_neighbours_Å": {"In2": "N6 2.07, N23 2.16, N22 2.16, N113 2.28", "N14": "In10 2.05, In18 2.14, In19 2.14", "N113": "H115 1.01, H116 1.01, H114 1.06, In2 2.28", "H114": "N113 1.06"}, "bader_charges_e": {"In2": 1.55, "N14": -1.48, "N113": -1.18, "H114": 0.49, "sum over the atoms from the gas": 0.09}, "gap_eV": {"r²SCAN+rVV10": 1.13, "HSE06-D3(BJ)": 1.76}, "dipole_e_Å": 0.95}, {"state": "the saddle", "is": "a saddle", "energy_eV": -1.35, "lengths_Å": {"N113–In2": 2.2, "H114–N14": 1.32, "N113–H114": 1.29}, "angles_deg": {"H114–N113–In2": 103, "N113–H114–N14": 164}, "imaginary_wavenumber_per_cm": 1101, "stiff_vibrations_per_cm": [1415, 1534, 1580, 3463, 3551], "bonded_neighbours_Å": {"In2": "N6 2.08, N22 2.19, N23 2.19, N113 2.20", "N14": "H114 1.32, In10 2.07, In18 2.16, In19 2.16", "N113": "H115 1.02, H116 1.02, H114 1.29, In2 2.20", "H114": "N113 1.29, N14 1.32"}, "bader_charges_e": {"In2": 1.56, "N14": -1.48, "N113": -1.21, "H114": 0.5, "sum over the atoms from the gas": 0.02}, "gap_eV": {"r²SCAN+rVV10": 1.06, "HSE06-D3(BJ)": 1.69}, "dipole_e_Å": 0.81}, {"state": "the path's end", "is": "a minimum", "energy_eV": -1.67, "lengths_Å": {"N113–In2": 2.11, "H114–N14": 1.03, "N113–H114": 2.14}, "stiff_vibrations_per_cm": [1554, 3240, 3451, 3532], "bonded_neighbours_Å": {"In2": "N6 2.10, N113 2.11, N22 2.22, N23 2.22", "N14": "H114 1.03, In10 2.09, In18 2.18, In19 2.18", "N113": "H116 1.02, H115 1.02, In2 2.11", "H114": "N14 1.03"}, "bader_charges_e": {"In2": 1.57, "N14": -1.44, "N113": -1.23, "H114": 0.43, "sum over the atoms from the gas": -0.13}, "gap_eV": {"r²SCAN+rVV10": 0.96, "HSE06-D3(BJ)": 1.58}, "dipole_e_Å": 0.64}]}, "structures": {"about": "Positions in Å of the reacting groups and the atoms that hold them, with the vacuum along +z. The slab is periodic in its plane, so two bonded atoms may be printed a cell apart. The minima and saddles are r²SCAN+rVV10's.", "the path's start": "In2 5.31 2.94 14.74; N6 5.31 5.01 14.86; In10 5.31 -2.70 14.55; N14 5.31 -0.67 14.84; In18 3.53 -0.03 13.85; In19 7.08 -0.03 13.85; N22 3.55 2.13 13.78; N23 7.06 2.13 13.78; N113 5.31 1.57 16.57; H114 5.31 0.61 16.12; H115 4.49 1.65 17.16; H116 6.13 1.65 17.16", "the saddle": "In2 5.31 2.89 14.83; N6 5.31 4.97 14.86; In10 5.31 -2.71 14.57; N14 5.31 -0.66 14.82; In18 3.50 -0.01 13.82; In19 7.11 -0.01 13.82; N22 3.55 2.13 13.78; N23 7.06 2.13 13.78; N113 5.31 1.37 16.42; H114 5.31 0.26 15.78; H115 4.50 1.41 17.04; H116 6.12 1.41 17.03", "the path's end": "In2 5.31 2.93 14.93; N6 5.31 5.02 14.82; In10 5.31 -2.87 14.55; N14 5.31 -0.78 14.75; In18 3.49 0.01 13.84; In19 7.12 0.01 13.84; N22 3.57 2.15 13.79; N23 7.04 2.15 13.79; N113 5.31 1.61 16.58; H114 5.31 -0.34 15.68; H115 4.51 1.77 17.18; H116 6.11 1.76 17.18"}, "run_times": ["relaxations with the learned potential PET-MAD and D3(BJ) (112 atoms): 45 s on 8 vCPUs (AMD EPYC).", "search for the step's paths with the learned potential PET-MAD and D3(BJ) (116 atoms): 3,085 s on 16 vCPUs (AMD EPYC).", "r²SCAN+rVV10 relaxation in our DFT code, with the learned potential PET-MAD choosing the steps, 2 runs (112 to 116 atoms): 50 to 163 s each on 16 vCPUs (AMD EPYC, Intel Xeon).", "r²SCAN+rVV10 single point in our DFT code, with a search for lower electronic states, 5 runs (112 to 116 atoms): 121 to 274 s each on 16 vCPUs (AMD EPYC, Intel Xeon).", "r²SCAN+rVV10 relaxation of a molecule in our DFT code, with the learned potential PET-MAD choosing the steps (4 atoms): 12 s on 8 vCPUs (AMD EPYC).", "r²SCAN+rVV10 single point of a molecule in our DFT code, with a search for lower electronic states (4 atoms): 13 s on 8 vCPUs (AMD EPYC).", "r²SCAN+rVV10 search for saddles and their ends in our DFT code, with the learned potential PET-MAD choosing the steps (116 atoms): 427 s on 16 vCPUs (AMD EPYC).", "rev-vdW-DF2 single point of a molecule in our DFT code, with a search for lower electronic states (4 atoms): 10 s on 8 vCPUs (AMD EPYC).", "RPBE single point of a molecule in our DFT code, with a search for lower electronic states (4 atoms): 6 s on 8 vCPUs (AMD EPYC).", "HSE06-D3(BJ) single point of a molecule in our DFT code, with a search for lower electronic states (4 atoms): 11 s on 8 vCPUs (AMD EPYC).", "rev-vdW-DF2 single point in our DFT code, with a search for lower electronic states (112 atoms): 107 s on 16 vCPUs (AMD EPYC).", "RPBE single point in our DFT code, with a search for lower electronic states (112 atoms): 62 s on 16 vCPUs (AMD EPYC).", "HSE06-D3(BJ) single point in our DFT code, with a search for lower electronic states (112 atoms): 29 s on one H200.", "rev-vdW-DF2 single points on 3 structures in our DFT code, with a search for lower electronic states (116 atoms): 863 s on 16 vCPUs (Intel Xeon).", "RPBE single points on 3 structures in our DFT code, with a search for lower electronic states (116 atoms): 614 s on 16 vCPUs (AMD EPYC 9755).", "HSE06-D3(BJ) single points on 3 structures in our DFT code, with a search for lower electronic states (116 atoms): 81 s on one H100.", "r²SCAN+rVV10 force constants by finite differences in our DFT code, 4 runs (112 to 116 atoms): 1,371 to 2,418 s each on 16 vCPUs (AMD EPYC, AMD EPYC 9755, Intel Xeon).", "r²SCAN+rVV10 force constants by finite differences in our DFT code (4 atoms): 40 s on 8 vCPUs (AMD EPYC)."]}